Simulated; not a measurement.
{"formula": "CaMg30NiO32", "space_group": "P4/mmm", "property": "Bader charges", "method": {"name": "r²SCAN+U (U = 2.4 eV on Ni), with Bader's analysis of the density", "program": "our DFT code", "known_error": "In our tests on over 100 crystals, our DFT code's and VASP's mean charges of an element differed by 0.01 e in the median, and by about 0.3 e at most, in perchlorates, where our DFT code's match a calculation with all the electrons."}, "notes": ["Sites are numbered by element in the order of the structure's list, and are given only where an element's atoms differ by 0.05 e or more.", "A Bader charge is not an oxidation state: in a salt it's usually smaller, and in an alloy it also counts how the atoms share the space.", "Our own script averages the atoms' charges, and gives any maximum of the density on a bond between two like atoms of a non-metal or metalloid to those atoms.", "The remaining notes are on the crystal's structure and ground state.", "In our tests on oxides of divalent Mn or Ni, the gap in r²SCAN with a U was mostly too narrow, by up to 1.8 eV.", "r²SCAN+U can choose the wrong magnetic order, or give one to a crystal that really has none."], "caution": "The crystal's structure or ground state is in some doubt; see the notes after the results.", "structure": {"cell": {"a": 8.453, "c": 8.453}, "sites": [["Ca", "1a", 0, 0, 0], ["Mg", "1b", 0, 0, 0.5], ["Mg", "1d", 0.5, 0.5, 0.5], ["Mg", "2e", 0, 0.5, 0.5], ["Mg", "2f", 0, 0.5, 0], ["Mg", "4j", 0.2536, 0.2536, 0], ["Mg", "4k", 0.2504, 0.2504, 0.5], ["Mg", "8s", 0.2531, 0, 0.2529], ["Mg", "8t", 0.2509, 0.5, 0.2498], ["Ni", "1c", 0.5, 0.5, 0], ["O", "2g", 0, 0, 0.2626], ["O", "2h", 0.5, 0.5, 0.2516], ["O", "4i", 0, 0.5, 0.252], ["O", "4l", 0.2628, 0, 0], ["O", "4m", 0.2522, 0, 0.5], ["O", "4n", 0.251, 0.5, 0], ["O", "4o", 0.2508, 0.5, 0.5], ["O", "8r", 0.2502, 0.2502, 0.2497]], "relaxed_in": "r²SCAN+U (U = 2.4 eV on Ni)", "starting_structure": "a calculated one from the Materials Project"}, "values": {"mean_charges_e": {"Ca": 1.47, "Mg": 1.74, "Ni": 1.25, "O": -1.72}, "charges_of_unlike_sites_e": {"O1": -1.7, "O2": -1.67, "O3": -1.74, "O4": -1.7, "O5": -1.74, "O6": -1.66, "O7": -1.74, "O8": -1.74}, "mean_basin_volumes_Å3": {"Ca": 9.8, "Mg": 4.5, "Ni": 8.7, "O": 14.1}}, "ground_state": {"method": "r²SCAN+U", "program": "our DFT code", "energy_above_hull_meV_per_atom": 17, "magnetic_order": "ferromagnetic", "kind_of_order_is_decided_in_this_method": false}, "notes_on_the_results": {"notes": ["The remaining notes are on the crystal's structure and ground state.", "The magnetic order is undecided, since the lowest states are too close to rank with confidence. The spins lie 8.5 Å or more apart and hardly couple, so they would be paramagnetic at all but the lowest temperatures.", "The gap depends on the order: in r²SCAN+U and on the same k-points, another state, with opposed spins and no net moment, has a gap that is 0.06 eV wider."]}, "run_times": {"this_property": ["Our DFT code, r²SCAN+U single point with Bader charges (64 atoms, 128 k-points, spin-polarised): 2.2 min on 16 vCPUs (Intel Xeon)."]}}